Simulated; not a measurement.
{"formula": "Ag2CdSiSe2S2", "space_group": "C2", "property": "point defect", "of": {"defect": "Si vacancy"}, "method": {"name": "HSE06 supercell at one k-point, with the atoms held where r²SCAN left them after a search in PBEsol, and corrected for its size", "program": "VASP 6.6.1, with our DFT code for the band gap and the permittivities, and pydefect 0.10.1 for the correction"}, "notes": ["Charges from +4 to −4 were calculated, in a supercell of 48 atoms whose images lie 10.8 Å apart. There, at one mean-value k-point, away from Γ, VASP relaxed 65 defect structures with PBEsol, and then, with r²SCAN, the best at each charge that the defect held. A relaxation stops, often at its first step in the second functional, once it is predicted to gain under 4 meV more in the first or 8 meV in the second, and that gain is counted. One that runs out of steps may have up to 50 meV left. The size correction (after Kumagai and Oba) uses a static permittivity of 8.7 to 10.2 by axis.", "The remaining notes are on the crystal's structure and ground state.", "r²SCAN puts Cu's and Ag's filled d levels too high, so such a compound's gap is typically 0.6 to 1.1 eV too narrow, and can close."], "caution": "Some of these results are doubtful; see the notes after them.", "structure": {"cell": {"a": 13.061, "b": 5.675, "c": 5.685, "beta": 115.06}, "sites": [["Ag", "4c", 0.2498, 0, 0.2875], ["Cd", "2a", 0, 0.5184, 0], ["Si", "2b", 0, 0.0255, 0.5], ["Se", "4c", 0.1207, 0.7959, 0.8344], ["S", "4c", 0.1065, 0.2337, 0.3819]], "relaxed_in": "r²SCAN", "starting_structure": "a calculated one from the Open Quantum Materials Database"}, "values": {"host_band_gap_eV": 1.72, "stable_charges": null, "transition_levels": [{"charges": "+2/+1", "above_valence_band_eV": 0.62, "below_conduction_band_eV": 1.1}, {"charges": "+1/-1", "above_valence_band_eV": null, "below_conduction_band_eV": null}, {"charges": "-1/-2", "above_valence_band_eV": null, "below_conduction_band_eV": null}]}, "ground_state": {"method": "r²SCAN", "program": "our DFT code", "energy_above_hull_meV_per_atom": 33, "magnetic_order": "none"}, "notes_on_the_results": {"notes": ["VASP then ran HSE06 on five of the defect's structures and on the perfect cell, with the atoms held. Those are the states that were stable in r²SCAN or might become so, and the hybrid hasn't tested any other charge. The valence-band top is the perfect cell's highest level, moved by r²SCAN's step from its k-point to the true top, and the gap of 1.7 eV is HSE06's by our DFT code.", "The study in r²SCAN has these doubts. The closed shell at a charge of 0 came out unstable beside a stable open one, from whose structure it wasn't started. So a lower form or spin of it may have been missed, and its energy and levels aren't settled. That charge may be the lowest in mid-gap, so the energy there isn't settled. The hybrid ran only on its structures, so a level beside a charge of 0 isn't settled here either.", "A hybrid can put a charge's structures and spins in another order than r²SCAN does, and tends to favour bonds between anions. So any other one that r²SCAN had relaxed was to be repeated too, if by r²SCAN's differences of energy it would come within 0.2 eV of being stable in HSE06, within 0.5 eV at a charge that HSE06 hadn't yet run, or within 0.8 eV where it has more such bonds than r²SCAN's choice. That added one run, at a charge of 0, but that changes none of the stable states.", "The level (+2/+1) lies 0.62 eV above the valence-band top and 1.10 eV below the conduction-band bottom. (+1/−1) isn't settled, and came out 0.91 eV above the valence-band top and 0.81 eV below the conduction-band bottom. It takes more than one electron at once, but there the charge 0 lies 0.00 eV higher, so near that a negative U isn't shown.", "At a charge of −2, one Cd atom nearby moves 2.2 Å towards the site, and then has 2 S at 2.65 to 2.84 Å, 3 Se at 2.66 to 3.04 Å and 1 Ag at 3.05 Å, and one S and one Se have formed a bond of 2.26 Å. At a charge of −1, with one unpaired electron and 44% of the atoms' spin on one S and two Se, one Cd atom nearby moves 2.1 Å towards the site, and then has 2 S at 2.64 to 2.89 Å, 3 Se at 2.69 to 2.94 Å and 1 Ag at 3.06 Å, and one S and one Se have formed a bond of 2.22 Å. At a charge of +1, with one unpaired electron and 69% of the atoms' spin on one Se and two S, one Se atom nearby moves 2.5 Å, into the empty site, and then has 2 S at 2.35 to 2.41 Å and 1 Se at 2.46 Å. At a charge of +2, one Se atom nearby moves 2.2 Å, into the empty site, and then has 2 S at 2.24 Å and 1 Se at 2.41 Å.", "At a charge of −2 at least one starting structure didn't settle, or rearranged the whole cell, and is left out. At a charge of −2 or above, the vacancy's holes can bond the anions around it in many ways. So further starting structures brought those anions together, or moved one towards the empty site. The most promising new structures, if any, were also relaxed in r²SCAN, and count where it finds them clearly lower. A still lower one isn't ruled out.", "At a charge of +1 and +2 it has in effect become Se on Si's site beside a vacancy of Se. No barrier to that change was calculated, so a plain vacancy may persist, with other levels. Only the nearest neighbours are listed, so longer bonds may be left out.", "Separate calculations, on this crystal or similar ones, suggest that, at a charge of −3 or −4, the vacancy may have a lower structure than this search found, in which an atom of another element has left its own site for the empty one. So the values that this is estimated to change most aren't given, and others may be off by some tenths of an eV. The other values and notes are for the structures that were found, which may persist behind a barrier that wasn't calculated."], "on_the_method": {"known_error": "This sort of defect wasn't checked systematically, but donors' levels deeper than 0.1 eV were 0.3 eV from measured ones on average, and anion vacancies' 0.5 eV."}}, "run_times": {"this_property": ["Our DFT code, r²SCAN single point (8 atoms, 48 k-points): 9 s on 4 vCPUs (Intel Xeon 6975P-C).", "Our DFT code, HSE06 single point with band energies (8 atoms, 75 k-points, bands at 2 k-points): 75 s on 16 vCPUs (AMD EPYC).", "Our DFT code, r²SCAN single point with band energies (8 atoms, 5×5×5 k-mesh, bands at 4 k-points): 21 s on 4 vCPUs (AMD EPYC).", "Our DFT code, r²SCAN DFPT Γ-point phonons, permittivity and Born charges with their ground state (8 atoms, 128 k-points, further k-points of its own for the field's response): 4.7 min on 16 vCPUs (Intel Xeon).", "pydefect, finite-size charge corrections, 76 runs: 2 to 4 s each on 4 vCPUs (AMD EPYC), summing to 3.0 min.", "Its runs, timed or not, include those on the perfect crystal, and the semilocal search for the defect's structures."]}}